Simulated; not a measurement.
{"formula": "SrHCl", "space_group": "P4/nmm", "property": "Bader charges", "method": {"name": "r²SCAN, with Bader's analysis of the density", "program": "our DFT code", "known_error": "In our tests on over 100 crystals, our DFT code's and VASP's mean charges of an element differed by 0.01 e in the median, and by about 0.3 e at most, in perchlorates, where our DFT code's match a calculation with all the electrons."}, "notes": ["A Bader charge is not an oxidation state: in a salt it's usually smaller, and in an alloy it also counts how the atoms share the space.", "Our own script averages the atoms' charges, and gives any maximum of the density on a bond between two like atoms of a non-metal or metalloid to those atoms.", "The remaining notes are on the crystal's structure and ground state.", "The gap in r²SCAN is typically 20 to 30% too narrow, by our tests."], "structure": {"origin_choice": 2, "cell": {"a": 4.103, "c": 6.979}, "sites": [["Sr", "2c", 0.25, 0.25, 0.202], ["H", "2a", 0.75, 0.25, 0], ["Cl", "2c", 0.25, 0.25, 0.6489]], "relaxed_in": "r²SCAN", "starting_structure": "a measured one from the Crystallography Open Database"}, "values": {"mean_charges_e": {"Sr": 1.57, "H": -0.73, "Cl": -0.84}, "mean_basin_volumes_Å3": {"Sr": 18.2, "H": 11.4, "Cl": 29.1}}, "ground_state": {"method": "r²SCAN", "program": "our DFT code", "energy_above_hull_meV_per_atom": 0, "magnetic_order": "none"}, "run_times": {"this_property": ["Our DFT code, r²SCAN single point with Bader charges (6 atoms, 384 k-points): 5 s on 4 vCPUs (AMD EPYC)."]}}